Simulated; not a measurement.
{"formula": "Y2O3", "space_group": "Ia-3", "property": "point defect", "of": {"defect": "H on O's site"}, "method": {"name": "HSE06 supercell at one k-point, with the atoms relaxed from where r²SCAN left them after a search in PBEsol, and corrected for its size, with r²SCAN's changes of energy in a larger supercell of 160 atoms", "program": "VASP 6.6.1, with our DFT code for the band gap and the permittivities, and pydefect 0.10.1 for the correction", "known_error": "This sort of defect wasn't checked systematically, but donors' levels deeper than 0.1 eV were 0.3 eV from measured ones on average, and anion vacancies' 0.5 eV; those tests had no larger supercell and no relaxation in the hybrid. This method failed a later check on impurities of many sorts, though it would have passed without the cases in Ge. It missed 11 of 52 measured levels, and we allowed at most a fifth. With each missed one put at a band edge, it was off by 17% of the gap on average, and a guess of mid-gap by 24%. That leaves out 54 more, which it hadn't settled or hadn't been run for. Of the 33 in hosts other than Ge it missed 2, and was off by 9%, against that guess's 24%."}, "notes": ["The remaining notes are on the crystal's structure and ground state.", "The gap in r²SCAN is typically 20 to 30% too narrow, by our tests."], "caution": "Some of these results are doubtful; see the notes after them.", "structure": {"cell": {"a": 10.61}, "sites": [["Y", "8a", 0, 0, 0], ["Y", "24d", 0.2826, 0, 0.25], ["O", "48e", 0.0983, 0.1408, 0.6299]], "relaxed_in": "r²SCAN", "starting_structure": "a measured one from the Crystallography Open Database"}, "values": {"host_band_gap_eV": 5.65, "stable_charges": [1, 0, -1], "transition_levels": [{"charges": "+1/0", "above_valence_band_eV": 4.91, "below_conduction_band_eV": 0.75}, {"charges": "0/-1", "above_valence_band_eV": 4.92, "below_conduction_band_eV": 0.74}], "capture_of_a_carrier": {"charge_before": 0, "captures": "hole", "zero_phonon_line_eV": 4.91, "relaxation_energy_eV": 1.1, "mean_phonon_energy_meV": 61, "huang_rhys_factor": 18.1, "classical_barrier_to_nonradiative_capture_eV": 3.28, "emission_peak_if_radiative_eV": 3.8, "emission_width_at_300_K_eV": 0.67}}, "ground_state": {"method": "r²SCAN", "program": "our DFT code", "energy_above_hull_meV_per_atom": 0, "magnetic_order": "none"}, "notes_on_the_results": {"notes": ["Charges from +1 to −3 were calculated, in a supercell of 80 atoms whose images lie 10.6 Å apart. There, at one mean-value k-point, away from Γ, VASP relaxed 32 defect structures with PBEsol, and then, with r²SCAN, the best at each charge that the defect held. A relaxation stops, often at its first step in the second functional, once it is predicted to gain under 4 meV more in the first or 8 meV in the second, and that gain is counted. One that runs out of steps may have up to 50 meV left. The size correction (after Kumagai and Oba) uses a static permittivity of 12.8.", "VASP then relaxed the perfect cell and six of the defect's structures in HSE06, on the same lattice. The perfect cell's atoms moved by up to 0.01 Å, which gained 0.01 eV, and the defect's structures were given the same moves beforehand. The valence-band top is the perfect cell's highest level, moved by r²SCAN's step from its k-point to the true top, and the gap of 5.7 eV is HSE06's by our DFT code.", "With r²SCAN, VASP also relaxed the states that are stable or nearly so in a larger supercell, of 160 atoms whose images lie 15.0 Å apart, and corrected them likewise. That changed their energies by +0.02 eV at +1, 0.00 eV at 0, +0.01 eV at −1 and +0.20 eV at −2. HSE06 wasn't run in that cell, and its energies at those charges are given the same changes.", "As the Fermi level rises through the gap, the defect's charge goes from +1 to 0, then −1. (+1/0) lies 4.91 eV above the valence-band top and 0.75 eV below the conduction-band bottom. (0/−1) lies 4.92 eV above the valence-band top and 0.74 eV below the conduction-band bottom.", "Counting from the valence-band top, the study from r²SCAN's energies, in the same gap, has (+1/0) at 4.63 eV; (0/−1) unsettled at 5.16 eV. That study's energy at a charge of 0 isn't plain r²SCAN's, whose self-interaction tends to spread a carrier. The trapped electron's energy is taken from its orbital, as calculated in the same structure without that carrier. Not all of that study's levels are settled.", "At a charge of +1, it has 4 Y at 2.36 to 2.44 Å and 4 O at 2.84 to 2.87 Å, where O had 4 Y at 2.25 to 2.33 Å and 4 O at 2.92 Å. At a charge of 0, with one unpaired electron and 63% of the atoms' spin on three Y, it has 4 Y at 2.28 to 2.49 Å, where O had 4 Y at 2.25 to 2.33 Å. At a charge of −1, it has 4 Y at 2.30 to 2.36 Å and 5 O at 2.53 to 2.65 Å, where O had 4 Y at 2.25 to 2.33 Å (of which 2 Y are now 4.10 to 4.36 Å away), and lies 2.3 Å off the site.", "The defect's own relaxation in HSE06 gained 0.00 eV at +1, 0.01 eV at 0, 0.01 eV at −1, 0.01 eV at −2 and 0.01 eV at −3. With self-interaction taken out, the study in r²SCAN traps an electron 1.02 eV from the conduction-band bottom, at a charge of 0. Methods can differ by half an eV or more on such a carrier, even on one structure.", "At a charge of 0 the defect can capture a hole from the valence-band top, which frees 4.91 eV. The atoms then move, by 2.4 amu^½ Å in mass-weighted distance, and give 1.10 eV to phonons, so the emission peaks at 3.80 eV. Of that relaxation, 0.35 eV is the correction for the cell's size, mostly for the ions' polarisation beyond it. The motion and its forces are only those within the cell. By the forces that set off that motion, the phonons' mean energy is 61 meV, and so the Huang–Rhys factor is 18. That makes the band 0.61 eV wide at half its height in the cold, and 0.67 eV at 300 K. The two states' parabolas cross 3.3 eV up, which is the classical barrier to capture without light. Any error in HSE06's gap passes into these energies. Stiff modes rule the phonons' mean energy, so the Huang–Rhys factor is a lower bound. In our one test, HSE06 put the emission of C in GaN 0.6 eV too low.", "At a charge of −1 it has moved so far that it is really an interstitial beside a vacancy. Only the nearest neighbours are listed, so longer bonds may be left out.", "The charge 0 is stable by only 0.01 eV, which is within this method's error, so it may not be stable at all. In the study in r²SCAN, the last electron at a charge of −1 is bound hardly more deeply, if at all, than one that traps itself in the perfect crystal, which gains perhaps 0.41 eV with its self-interaction avoided. So it may belong or pass to the host, and that charge may not be stable. HSE06 often makes so wide a gap too narrow, by a few tenths of an eV or, in the widest, by over 2 eV, so levels may lie further from one edge or both than is given, and one just inside the true gap may be missed.", "This defect has settled charges or levels only in HSE06, so no other functional confirms them. The defect wasn't calculated in DD-RSH-CAM.", "The remaining notes are on the crystal's structure and ground state.", "Only estimates put some other structures of this formula higher, so one may still be lower. They rest partly on a stored DFT result in ABINIT's r²SCAN, shifted by a fit to the scale of our DFT code's r²SCAN, and partly on structures that a learned potential relaxed, and DFT didn't."]}, "run_times": {"this_property": ["Our DFT code, r²SCAN single point (40 atoms, 3×3×3 k-mesh): 11 s on 4 vCPUs (Intel Xeon 6975P-C).", "Our DFT code, HSE06 single point with band energies (40 atoms, 2×2×2 k-mesh, bands at 2 k-points): 1.7 min on 16 vCPUs (AMD EPYC).", "Our DFT code, r²SCAN single point with band energies (40 atoms, 32 k-points, bands at 4 k-points): 79 s on 4 vCPUs (AMD EPYC 7R43).", "Our DFT code, r²SCAN DFPT Γ-point phonons, permittivity and Born charges with their ground state (40 atoms, 3×3×3 k-mesh, further k-points of its own for the field's response): 6 s on one H100 GPU.", "pydefect, finite-size charge corrections, 50 runs: 2 to 4 s each on 4 vCPUs, summing to 1.9 min.", "Its runs, timed or not, include those on the perfect crystal, and the semilocal search for the defect's structures."]}}